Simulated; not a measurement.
{"fragment": "O", "formula": "O", "covered_by": "(EtCp)*, 3 in the cell, or 1.6 a nm²", "abbreviations": {"EtCp": "ethylcyclopentadienyl, C7H9"}, "face": "Ir(211)", "about": "Part of a network of reactions for the thermal atomic layer deposition of Ir on itself. The slab was cut from the crystal at rev-vdW-DF2's lattice (a = 3.859 Å), and is 8.5 Å thick, with its lowest 50% of atoms held. It has (111) terraces three atoms wide, between (100) steps. In rev-vdW-DF2's tests of this slab with Cl, CO and an adatom, a finer k-mesh than the energies' moved an energy of adsorption by up to 0.008 eV (0.4%), a wider cell (where the site was the same) by 0.009 eV (0.5%), and more held layers by 0.02 eV (1.2%), where the percentages are of those energies' mean size.", "method": "Plane-wave PAW DFT in our DFT code. rev-vdW-DF2 made the structures and vibrations, from starts that learned potentials proposed, and r²SCAN+rVV10, optB88-vdW and RPBE are single points on those structures. optB88-vdW is close kin to rev-vdW-DF2, so their agreement shows little. RPBE has no dispersion, so it binds large fragments too weakly, to the slab and to each other. A star marks what is adsorbed. Energies are electronic, with no zero-point energy unless they say so. PET-MAD ran with D3 dispersion. The slab is Ir120, with its lowest 60 atoms held, in a cell of 1.82 nm² by 25 Å, with a dipole correction. Its k-mesh is 2×2 shifted for structures and 2×2 shifted for energies, which are extrapolated from a Gaussian smearing of 0.2 eV. Each energy had a search for lower electronic states. rev-vdW-DF2's also tested for a magnet, and the other methods have spin only where it found one. In a bond or a structure the slab's atoms are marked (s) and the layer's (l), and z is from the slab's highest atom under the layer alone. Atoms count as bonded within 1.22 times the sum of their covalent radii plus 0.1 Å, and hollows of different stacking aren't told apart. Wavenumbers are with the slab held still, so by the reduced mass the stretch of a bond to one of its atoms is too low, by up to about half where that atom is much the lighter. The layer is held still too, so the stretch of a heavy atom's bond to one of its light atoms can be several times too low. The layer's copies are spectators, and whatever the equation names is added to them. Every structure has that same count, which stay whole on the slab but are arranged anew, and its energy is taken against the layer alone, as its own search arranged it, which needn't be the lowest way. What is added can squeeze the spectators into the rest of a small cell, which can cost more than on a wide face at this coverage. Only a metal atom that is added, bare or in a complex, may bond to spectators, and not if one of its ligands is their like. Any other bond to one counts as another species, and so as another step. Whether such a layer would form, or last at a process's temperature, isn't tested here.", "the_layer_alone_in_rev-vdW-DF2": {"copies_by_their_bonds": {"C to 1 Ir (×5)": 2, "C to 1 Ir (×4)": 1}}, "known_errors": ["Against 9 binding energies of H, O and small molecules on Ru, Rh and Ir, derived from measurements, the mean absolute error was 0.33 eV (29% of the mean size) in rev-vdW-DF2, 0.49 (43%) in r²SCAN+rVV10, 0.33 (29%) in optB88-vdW and 0.29 (25%) in RPBE. In rev-vdW-DF2, all of them were too strong. RPBE's error is mostly that of NH₃ and two alkanes, which it binds too weakly or not at all. In rev-vdW-DF2, 7 differences between them of over 0.2 eV (0.61 on average) were 25% off, and 100% had the right sign. So rev-vdW-DF2 missed our pass mark (0.2 eV and 25%, with differences under 50% off and 85% right in sign). Trends between faces are barely tested. No measured case had a halogen, a precursor or a large ligand, or was on Mo or a compound.", "That check is of clean faces. Among spectators only two values were checked, water's binding among O on Ru and CO's barrier to burning among O on Rh (with 0.44 of a layer, against the measured 0.5), and the mean absolute error was 0.18 eV (20% of the mean size) in rev-vdW-DF2, 0.33 (37%) in r²SCAN+rVV10, 0.18 (21%) in optB88-vdW and 0.27 (30%) in RPBE. These are too few for a pass.", "A lower arrangement may exist. A fragment that is no step's reactant has seldom had such a start.", "Of 161 random states and tops on covered faces, a search twice as long from another seed found one lower by over 0.1 eV for 29 (18%), by 1.12 eV at most, and only a higher one for 25. It found one for 1 of the 2 that had none.", "In 14 random cases with no spin in the narrower cells, VASP's r²SCAN+rVV10 gave the saddles' heights over their two ends within 0.008 eV of this program's on average (1.0% of their mean size), and 0.04 eV at worst."], "search": "The learned potential PET-MAD relaxed 66 starts, and then 32 changes to the lowest. Some were set aside, as a spectator broke up (6 starts); it bonded to a spectator (2 starts). Another learned potential relaxed the lowest again. DFT relaxed 4 of the proposed structures.", "reaction": "H2O(g) → O* + H2(g)", "its_energy_eV": {"covered": {"rev-vdW-DF2": -0.26, "r²SCAN+rVV10": -0.26, "optB88-vdW": -0.32, "RPBE": -0.08, "range": "0.24 eV, 104% of their mean size (0.06 eV without RPBE)", "signs": "agree"}, "clean": {"rev-vdW-DF2": -0.2, "r²SCAN+rVV10": -0.23, "optB88-vdW": -0.26, "RPBE": 0.08}}, "rise_from_the_clean_face_eV": {"rev-vdW-DF2": -0.06, "r²SCAN+rVV10": -0.03, "optB88-vdW": -0.06, "RPBE": -0.16, "range": "0.13 eV, of values near zero (0.03 eV without RPBE)", "signs": "too near zero to tell"}, "in_rev-vdW-DF2": {"bonded": "O to 2 Ir", "bonded_on_the_clean_face": "O to 2 Ir", "bonds_to_the_slab_Å": {"O1–Ir(s)": [1.92, 1.93]}, "bader_charge_e": -0.78, "work_function_eV": {"the_layer_alone": 4.12, "with_it": 4.14}, "wavenumbers_cm-1": "159 405 552", "to_the_nearest_spectators_Å": ["O1–H(l) 2.96", "O1–H(l) 3.31", "O1–H(l) 3.40"], "structure_Å": "O1 0.00 0.00 1.31; Ir(s) -0.54 1.29 -0.01; Ir(s) 0.03 -1.42 0.00; H(l) -1.98 -1.69 2.72; H(l) 0.07 2.94 2.84; H(l) 3.27 0.71 1.88"}, "notes": ["Some of the clean face's values are from a cell of another width."], "run_times": ["a search for a fragment's layers with the learned potential PET-MAD (280 atoms): 9,107 s on 16 vCPUs (Intel Xeon).", "anneals by molecular dynamics, and relaxations with a learned potential, and not DFT (168 atoms): 125 s on one shared H100.", "relaxations with a learned potential, and not DFT, 2 runs (168 to 169 atoms): 2 s each on one shared H100.", "rev-vdW-DF2 relaxation of a slab in our DFT code, 8 runs (168 to 169 atoms): 484 to 1,137 s each on 16 vCPUs (AMD EPYC, Intel Xeon).", "rev-vdW-DF2 single point on a slab in our DFT code, with a search for lower electronic states, 4 runs (168 to 169 atoms): 85 to 675 s each on 16 vCPUs (AMD EPYC, Intel Xeon).", "a search for a fragment's poses with the learned potential PET-MAD (121 atoms): 61 s on 16 vCPUs (AMD EPYC).", "a search for a fragment's poses among spectators with the learned potential PET-MAD (169 atoms): 551 s on 16 vCPUs (AMD EPYC).", "r²SCAN+rVV10 single point on a slab in our DFT code, with a search for lower electronic states, 2 runs (168 to 169 atoms): 274 to 577 s each on 16 vCPUs (AMD EPYC, Intel Xeon).", "optB88-vdW single point on a slab in our DFT code, with a search for lower electronic states, 2 runs (168 to 169 atoms): 91 to 319 s each on 16 vCPUs (AMD EPYC, Intel Xeon).", "RPBE single point on a slab in our DFT code, with a search for lower electronic states, 2 runs (168 to 169 atoms): 70 to 91 s each on 16 vCPUs (AMD EPYC, Intel Xeon).", "rev-vdW-DF2 force constants of an adsorbate by finite differences in our DFT code (169 atoms): 598 s on 16 vCPUs (Intel Xeon)."]}